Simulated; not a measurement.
{"material": "amorphous La₅₉Hf₃₁Pb₅Te₅ oxide", "nominal_atomic_percent": {"Hf": 11.68, "La": 22.22, "O": 62.34, "Pb": 1.88, "Te": 1.88}, "how_its_cells_were_made": "The learned potential PET-MAD-S 1.6 cooled 6 melts of about 99 atoms (starting temperature 4200 to 4500 K) at 93 to 290 K/ps, with its pressure corrected to DFT's, to 45% of their starting temperature, and then to 300 K in a few ps. VASP, in r²SCAN+rVV10 without spin, then relaxed each glass's atoms and volume at 0 K. Springs kept the hot anions from pairing. So fast a quench leaves more disorder than a real glass has, and the composition may really crystallise or unmix.", "cell": "Number 5 of 6. One cell's values scatter about the glass's.", "atoms_in_the_cell": {"Hf": 12, "La": 22, "O": 62, "Pb": 1, "Te": 2}, "structure": {"method": "A learned potential's quench, last relaxed in r²SCAN+rVV10 by our DFT code.", "cubic_cell_side_angstrom": 11.474, "positions_angstrom": {"Hf": [[7.26, 6.76, 10.23], [6.8, 8.94, 4.49], [0.6, 5.04, 2.63], [6.39, 10.69, 8.84], [0.82, 8.68, 3.67], [6.56, 3.85, 0.85], [6.17, 7.42, 7.3], [4.19, 3.69, 3.19], [0.98, 7.83, 7.68], [9.45, 10.62, 3.36], [3.79, 9.88, 2.59], [6.38, 6.41, 2.61]], "La": [[3.64, 5.23, 8.45], [0.35, 6.04, 10.64], [8.67, 1.32, 6.77], [0.18, 1.84, 9.28], [3.41, 6.48, 5.08], [0.67, 9.91, 0.13], [3.76, 8.6, 9.64], [9.08, 0.65, 11.21], [4.26, 0.51, 11.46], [9.37, 2.88, 2.53], [6.37, 0.87, 3.67], [7.04, 4.51, 5.36], [6.7, 2.63, 9.33], [3.94, 1.65, 7.06], [9.48, 4.7, 8.56], [3.6, 9.68, 6.05], [6.94, 9.6, 0.88], [3.16, 6.79, 1.18], [9.65, 7.38, 1.52], [1.02, 1.02, 2.68], [0.27, 10.93, 6.09], [9.52, 9.13, 9.27]], "O": [[10.71, 4.08, 6.6], [2.62, 5.09, 3.29], [10.99, 11.13, 10.04], [8.26, 0.27, 2.15], [5.41, 6.86, 9.22], [2.13, 10.48, 3.99], [5.78, 2.76, 2.42], [0.1, 3.34, 3.41], [3.05, 2.67, 1.72], [1.47, 8.42, 5.65], [7.63, 4.79, 2.32], [10.97, 1.28, 7.1], [9.38, 9.54, 0.21], [0.09, 6.79, 3.55], [8.22, 8.96, 2.86], [5.22, 5.26, 3.99], [4.32, 10.92, 9.49], [2.4, 11.39, 6.93], [3.9, 8.95, 0.59], [8.06, 2.64, 0.53], [4.29, 2.52, 4.78], [7.03, 8.91, 10.01], [7.72, 3.53, 7.31], [2.24, 1.93, 10.77], [7.17, 7.15, 0.8], [7.04, 4.77, 10.49], [2.49, 11.04, 1.4], [5.06, 10.36, 4.35], [4.98, 5.23, 1.42], [1.25, 8.67, 9.48], [4.62, 3.19, 8.49], [7.95, 2.49, 4.59], [1.85, 3.0, 7.79], [6.14, 0.85, 7.6], [6.67, 0.23, 10.6], [0.69, 7.66, 0.95], [10.62, 0.58, 4.2], [5.29, 11.08, 1.86], [5.54, 8.29, 2.72], [5.01, 2.8, 11.28], [2.8, 8.1, 3.18], [9.12, 2.14, 9.18], [5.24, 7.97, 5.48], [5.27, 5.66, 6.74], [8.34, 10.85, 8.34], [7.89, 6.65, 8.22], [11.27, 9.95, 2.37], [11.22, 3.99, 9.87], [2.78, 6.38, 10.36], [10.84, 1.35, 1.22], [1.88, 5.17, 6.32], [7.68, 8.48, 6.27], [5.36, 9.24, 7.78], [1.6, 4.72, 0.84], [10.87, 9.05, 7.34], [9.34, 6.84, 10.53], [10.48, 9.23, 4.65], [11.36, 6.38, 8.3], [7.5, 6.8, 4.22], [7.88, 10.78, 4.74], [10.44, 5.16, 1.52], [3.05, 7.54, 7.54]], "Pb": [[9.66, 7.5, 5.81]], "Te": [[3.02, 3.5, 11.45], [0.95, 3.51, 6.18]]}}, "density": {"method": "The volume that VASP's r²SCAN+rVV10 gave after the learned potential's quench.", "known_error": "It was 4% from the measured density (root mean square) in 45 oxide glasses and dense films.", "g_per_cm3": 7.31}, "thermal_conductivity": {"method": "Calculated by the harmonic theory of Allen and Feldman, in r²SCAN+rVV10 without spin, by our plane-wave PAW DFT code. That relaxed the cell's atoms again at its volume, to 0.003 eV/Å, and found its force constants by perturbation theory, at 500 eV and Γ. They were interpolated to 4×4×4 wavevectors, with the long-ranged forces of the Born charges. A mode's diffusivity sums its couplings to the others by the heat flux, and we gave that sum's delta function a Gaussian's standard deviation of 0.88 meV, which is four spacings of the lower half of the modes. The modes have Bose–Einstein statistics, and the structure is frozen at every temperature. Anharmonicity, the long free paths of sound waves, any electrons' heat and a film's interfaces are left out.", "known_error": "It usually reads low, and it failed its check on films. For about 55 bulk oxide glasses at room temperature, it gave a median 0.8 of the measured value, and 0.65 to 1.1 for eight in ten. About a quarter of those were measured as diffusivities, which we multiplied by our own heat capacities. For 19 oxide and nitride films the median was 0.8 too, but that range was 0.5 to 1.6, and it predicted the changes between one laboratory's films no better than assuming none. In–Zn and In–Ga–Zn oxides read 0.45 to 0.75, and no oxide of Hf or Zr could be checked. Other temperatures are nearly unchecked, and the cold values can be much lower still, as Si₃N₄'s was at 100 K.", "cautions": ["Some of these results are doubtful; see the notes after them."], "at_300_k_w_per_m_k": 0.742, "along_x_y_and_z_at_300_k_w_per_m_k": [0.735, 0.75, 0.742], "by_temperature_w_per_m_k": {"100 K": 0.418, "150 K": 0.552, "200 K": 0.642, "250 K": 0.702, "300 K": 0.742, "400 K": 0.79, "500 K": 0.815, "600 K": 0.83}, "notes_on_the_results": {"cautions": ["In this cell, the Bragg reflections are near or over our limit for a glass, so there may be some crystalline order.", "In this cell, some interpolated modes away from Γ are imaginary, and are left out."]}}, "dielectric_response": {"method": "Perturbation theory in r²SCAN+rVV10 by our DFT code, on a shifted 2×2×2 mesh, with the ions' part from the harmonic modes at Γ. One soft mode can dominate that part in a cell.", "known_error": "These weren't themselves checked against measurements. In 356 oxide cells both constants were a median 2% above those of a method in VASP, whose static constant erred by about 25% against measured oxides. That one was 1.6 to 1.8 times too high for five of nine films with much La or Zr, and only 0.4 to 0.6 of the four highest measured constants, those of Nb₂O₅, SrTa₂O₆, LaLuO₃ and a bismuth borate.", "electronic_dielectric_constant": 4.39, "static_dielectric_constant": 27.0, "mean_born_charges_e": {"Hf": 4.78, "La": 4.17, "O": -2.57, "Pb": 2.96, "Te": 3.75}}, "notes_on_the_results": {"remarks": ["1 of the 6 melts showed Bragg peaks at first, and ended amorphous only when cooled again, faster."]}, "run_times": ["r²SCAN+rVV10 relaxation, perturbation theory with a field and Allen–Feldman sums in our DFT code (99 atoms): 1,259 s on 16 vCPUs (AMD EPYC)."]}